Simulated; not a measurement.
{"reaction": "[In(vinyl)3]2 → 2 In(vinyl)3", "what": "Splitting the dimer of trivinylindium, in the gas", "ligands": {"vinyl": "vinyl"}, "about": "Each species is calculated as one uncharged molecule in vacuum, in its lowest form found, whatever its form in a real solid, liquid or vapour. Molecules are chosen to fill series, and some have never been made.", "series": ["Splitting the dimer of M(vinyl)3, in the gas", "Splitting the dimer of InZ3, in the gas"], "method": {"program": "The DFT code, in Gaussian basis sets, with all electrons and scalar relativity (X2C).", "structures": "Shapes, conformers and spins were searched with the learned potential OrbMol-v2. The lowest few of each spin were then relaxed in PBE0-D3(BJ), which also gave the harmonic vibrations. That used x2c-TZVPPall on C and H, and the energies' basis on other atoms.", "energies": "Single points on those structures, each with a search for lower electronic states, in x2c-TZVPPall (quadruple zeta from K on) with added diffuse functions, and with no counterpoise correction. Open shells are unrestricted, and so is a singlet where that lowers it. Each species has the spin that is lowest in ωB97M-V, which is the main method. ωB97M(2) is a double hybrid.", "CCSD(T)": "On restricted Hartree–Fock orbitals, in x2c-TZVPPall, plus MP2's change on going to x2c-QZVPPall with added diffuse functions. Hf to Hg instead have cc-pwCVTZ-PP and cc-pwCVQZ-PP, with core potentials. The valence is correlated, with any shells just under it, and the rest is frozen. It isn't extrapolated to a complete basis.", "thermal_terms": "An ideal gas at 1 bar, of rigid rotors with PBE0-D3(BJ)'s unscaled harmonic vibrations. The entropy of modes under about 100 cm⁻¹ is damped by Grimme's formula. Only one conformer counts, so entropies and free energies of floppy molecules are rough. All the methods share these terms, and the spin–orbit shift.", "charges_and_bond_orders": "Intrinsic charges and spin populations come from the DFT code's own form of intrinsic atomic orbitals, and bond orders are Wiberg–Mayer indices in similar orbitals.", "spin_orbit_coupling": "Its shift is that of self-consistent two-component PBE0, in a triple-zeta basis with spin–orbit core potentials on heavy atoms. A light degenerate radical has its first-order lowering instead, and a free F, Cl or Br atom has its hydride's shift plus that lowering (an atom's from the DFT code's built-in PBE atom)."}, "check_against_measurements": "This reaction counts as unchecked, as the check had too few cases like it. On 20 measured enthalpies of splitting dimers (halides of Li, Na, K, Al, Ga, In, Sn and Fe, and Al2Me6), ωB97M-V is off by a mean of 5 kJ/mol (3.1%), and passes the marks that were set beforehand.", "check_of_the_search": "Of 139 random reactions that were searched again, with 2.5 times the effort and other random starts, 0 of 263 species and 2 of 32 saddles came out over 4 kJ/mol lower. The largest fall in a barrier was 41 kJ/mol (13%). The reaction enthalpies moved by a mean of 0.1 kJ/mol (0.04%). That leaves out 1 whose repeat hadn't ended.", "products_less_reactants": {"enthalpy_at_298_K_kJ_per_mol": {"ωB97M-V": 83.4, "PBE0-D3(BJ)": 80.5, "r²SCAN-D4": 83.3, "ωB97M(2)": 83.0, "CCSD(T)": 82.9}, "agreement": "The 5 values agree on its sign. They span 3 kJ/mol, or 3% of ωB97M-V's.", "its_parts_kJ_per_mol": {"ωB97M-V electronic energy": 89.0, "spin–orbit shift": -0.2, "PBE0-D3(BJ) zero-point energy": -5.5, "heating to 298 K": 0.1}, "PBE0-D3(BJ)_entropy_at_298_K_J_per_mol_K": 189, "ωB97M-V_Gibbs_energy_at_1_bar_kJ_per_mol": {"298 K": 27, "500 K": -11, "700 K": -49}, "D3(BJ)_dispersion's_part_of_PBE0's_value_kJ_per_mol": 35.7}, "ceilings_on_the_rate": {"method": "A rough ceiling, as no path was searched: the equilibrium constant, times the rate at which the two products would rejoin if every collision of hard spheres 5 Å across did so, and at most kT/h. A barrier to rejoining, a change of spin or the need to line up makes the real rate lower, perhaps by powers of ten. It's the forward rate alone, in the high-pressure limit, so a small molecule at a reactor's pressure can be far slower, and a surface far faster. The rates aren't checked against measurements, and an error of 10 kJ/mol changes one 8-fold at 300 °C. The methods share their entropies, whose error can be tenfold too, and isn't in the spread.", "200 °C": {"log10_of_the_rate_per_s": {"ωB97M-V": 10.0, "PBE0-D3(BJ)": 10.3, "r²SCAN-D4": 10.0, "ωB97M(2)": 10.0, "CCSD(T)": 10.0}, "spread_across_methods_in_powers_of_ten": 0.3, "in_ωB97M-V": {"set_by": "the products' parting", "ΔH_kJ_per_mol": 81, "log10_of_the_prefactor_of_exp(−ΔH/RT)_per_s": 18.9}}, "300 °C": {"log10_of_the_rate_per_s": {"ωB97M-V": 11.5, "PBE0-D3(BJ)": 11.8, "r²SCAN-D4": 11.5, "ωB97M(2)": 11.6, "CCSD(T)": 11.6}, "spread_across_methods_in_powers_of_ten": 0.3, "in_ωB97M-V": {"set_by": "the products' parting", "ΔH_kJ_per_mol": 79, "log10_of_the_prefactor_of_exp(−ΔH/RT)_per_s": 18.8}}, "400 °C": {"log10_of_the_rate_per_s": {"ωB97M-V": 12.6, "PBE0-D3(BJ)": 12.8, "r²SCAN-D4": 12.6, "ωB97M(2)": 12.6, "CCSD(T)": 12.6}, "spread_across_methods_in_powers_of_ten": 0.2, "in_ωB97M-V": {"set_by": "the products' parting", "ΔH_kJ_per_mol": 78, "log10_of_the_prefactor_of_exp(−ΔH/RT)_per_s": 18.6}}}, "species": [{"species": "[In(vinyl)3]2", "name": "trivinylindium dimer", "formula": "C12H18In2", "spin": "singlet", "starts_relaxed": {"by the learned potential": 80, "by DFT, until clearly higher": 3}, "in_PBE0-D3(BJ)": {"bonds_to_the_centre": [{"ligand": "vinyl", "count": 2, "binds": "bridging", "distances_Å": {"In–C": [2.2, 2.691]}, "sum_of_those_bonds'_orders": 0.9, "ligand's_intrinsic_charge_e": -0.24}, {"ligand": "vinyl", "count": 4, "distances_Å": {"In–C": 2.143}, "bond_order": 0.85, "relaxed_force_constant_N_per_m": 201, "ligand's_intrinsic_charge_e": -0.3}], "angles_degrees": {"C–In–C": [89, 91, 112, 114, 128]}, "distance_between_the_centres_Å": 3.504, "bond_order_between_the_centres": 0.06, "centre's_charge_e": {"intrinsic": 0.85, "Bader": 1.3}, "dipole_moment_D": 0.0, "highest_filled_level_eV": -7.08, "orbital_gap_eV": 5.87, "zero_point_energy_kJ_per_mol": 657.8, "entropy_at_298_K_J_per_mol_K": 648, "strongest_harmonic_infrared_bands_[cm⁻¹,km/mol]": [[462, 241], [990, 122], [1023, 67], [3101, 129], [3180, 117]], "atoms_Å": "In 0.000 0.000 0.000; C 1.916 -2.458 -0.431; C 0.773 -1.883 -0.834; H 2.326 -3.347 -0.909; H 2.513 -2.050 0.381; H 0.263 -2.373 -1.663; C -1.833 0.364 -2.426; C -1.523 0.866 -1.233; H -1.333 -0.509 -2.837; H -2.601 0.800 -3.061; H -2.074 1.746 -0.905; C 2.055 0.383 2.282; C 1.370 0.995 1.319; H 2.763 0.913 2.915; H 1.946 -0.677 2.499; H 1.553 2.060 1.185; In -0.273 -3.274 1.218; C -2.191 -0.817 1.647; C -1.047 -1.392 2.052; H -2.600 0.073 2.124; H -2.787 -1.225 0.835; H -0.539 -0.902 2.881; C 1.567 -3.637 3.639; C 1.254 -4.140 2.447; H 1.070 -2.762 4.050; H 2.334 -4.075 4.274; H 1.802 -5.022 2.120; C -2.329 -3.659 -1.064; C -1.646 -4.269 -0.099; H -3.038 -4.189 -1.697; H -2.219 -2.599 -1.284; H -1.830 -5.333 0.036"}}, {"species": "In(vinyl)3", "name": "trivinylindium", "formula": "C6H9In", "spin": "singlet", "starts_relaxed": {"by the learned potential": 48, "by DFT, until clearly higher": 2}, "in_PBE0-D3(BJ)": {"bonds_to_the_centre": [{"ligand": "vinyl", "count": 3, "distances_Å": {"In–C": 2.139}, "bond_order": 0.85, "relaxed_force_constant_N_per_m": 203, "ligand's_intrinsic_charge_e": -0.3}], "angles_degrees": {"C–In–C": [120]}, "centre's_charge_e": {"intrinsic": 0.91, "Bader": 1.28}, "dipole_moment_D": 0.0, "highest_filled_level_eV": -7.31, "orbital_gap_eV": 5.69, "zero_point_energy_kJ_per_mol": 326.1, "entropy_at_298_K_J_per_mol_K": 418, "strongest_harmonic_infrared_bands_[cm⁻¹,km/mol]": [[460, 79], [521, 118], [1002, 129], [3103, 98], [3184, 59]], "atoms_Å": "In 0.000 0.000 0.000; C -0.243 2.775 1.268; C 0.427 2.065 0.361; H -0.032 3.826 1.458; H -1.039 2.346 1.871; H 1.208 2.582 -0.194; C -1.849 -2.263 0.902; C -1.558 -0.977 1.094; H -1.315 -2.879 0.183; H -2.637 -2.771 1.454; H -2.147 -0.440 1.835; C 2.110 -0.519 -2.154; C 1.131 -1.090 -1.453; H 2.384 0.524 -2.026; H 2.691 -1.065 -2.896; H 0.928 -2.141 -1.651"}}], "notes_on_the_results": {"remarks": ["The dimer is bridged by 2 vinyl."]}, "run_times": ["search over shapes, conformers and spins, with the learned potential OrbMol-v2, 2 runs (16 to 32 atoms): 150 to 1,399 s each on 4 vCPUs (AMD EPYC).", "PBE0-D3(BJ) relaxations and vibrations, in the DFT code (32 atoms): 1,400 s on 16 vCPUs (AMD EPYC).", "single points in four functionals, with PBE0's charges and bond orders, in the DFT code (32 atoms): 230 s on 16 vCPUs (AMD EPYC).", "PBE0-D3(BJ) relaxations and vibrations, in the DFT code (16 atoms): 232 s on 8 vCPUs (AMD EPYC).", "single points in four functionals, with PBE0's charges and bond orders, in the DFT code (16 atoms): 121 s on 8 vCPUs (AMD EPYC).", "PBE0 single points without and with spin–orbit coupling, in the DFT code (32 atoms): 35 s on 16 vCPUs (AMD EPYC).", "CCSD(T) in a triple-zeta basis, and MP2 in a quadruple-zeta one, in the DFT code (32 atoms): 69 s on one H200.", "PBE0 single points without and with spin–orbit coupling, in the DFT code (16 atoms): 15 s on 4 vCPUs (AMD EPYC).", "CCSD(T) in a triple-zeta basis, and MP2 in a quadruple-zeta one, in the DFT code (16 atoms): 231 s on 16 vCPUs (AMD EPYC)."]}